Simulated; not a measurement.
{"formula": "MnInF3", "space_group": "P-1", "property": "infrared spectrum", "method": {"name": "r²SCAN+U+rVV10 (U = 1.7 eV on Mn), from the harmonic vibrations at Γ and the Born charges, with those charges from Berry phases, and with the electronic permittivity in HSE06", "program": "dft", "known_error": "In our tests of r²SCAN on 200 measured infrared and Raman lines of 41 crystals, half of the frequencies were within 1.6% and nine in ten within 7%, soft ones worst, but no intensity was compared with a measurement; none of those tests was on a magnet."}, "notes": ["In our tests HSE06's electronic permittivity was 5% below the measured one in MnO, and 7 to 25% below PBEsol+U's in four oxides.", "By symmetry, the optical modes are 15Ag, seen in Raman spectra alone; and 12Au, seen in infrared spectra alone.", "Only a few kinds of bond are examined in naming a mode's motion, so it may also stretch others.", "The lines are at their harmonic, transverse frequencies. Stability away from Γ wasn't calculated. Intensities are areas, averaged over directions and for a mole of the formula as it's written. A relative one has the largest as 100, and is null where symmetry forbids the line. Only the main shares of the kinetic energy are given.", "The remaining notes are on the crystal's structure and ground state.", "In our tests on five chlorides and bromides, the gap in r²SCAN with a U was up to 1.5 eV too narrow. We have tested no fluoride, whose gap may be several eV too narrow.", "r²SCAN+U+rVV10 can choose the wrong magnetic order, or give one to a crystal that really has none."], "caution": "Some of these results are doubtful; see the notes after them.", "values": {"infrared_active_lines": 12, "strongest_line_cm-1": 284, "its_intensity_km_per_mol": 339, "total_intensity_km_per_mol": 1588, "highest_polar_longitudinal_frequency_cm-1": 421, "lines": [{"frequency_cm-1": 59, "symmetry": "Ag", "relative_intensity": null, "raman_active": true, "kinetic_energy": "In 82%"}, {"frequency_cm-1": 64, "symmetry": "Au", "relative_intensity": 0, "raman_active": false, "kinetic_energy": "In 36%, Mn 35%, F 29%"}, {"frequency_cm-1": 71, "symmetry": "Ag", "relative_intensity": null, "raman_active": true, "kinetic_energy": "In 80%"}, {"frequency_cm-1": 80, "symmetry": "Ag", "relative_intensity": null, "raman_active": true, "kinetic_energy": "F 76%"}, {"frequency_cm-1": 88, "symmetry": "Au", "relative_intensity": 13, "raman_active": false, "kinetic_energy": "F 44%, In 37%, Mn 19%"}, {"frequency_cm-1": 93, "symmetry": "Au", "relative_intensity": 14, "raman_active": false, "kinetic_energy": "In 43%, F 31%, Mn 26%"}, {"frequency_cm-1": 107, "symmetry": "Ag", "relative_intensity": null, "raman_active": true, "kinetic_energy": "In 50%, F 40%"}, {"frequency_cm-1": 121, "symmetry": "Ag", "relative_intensity": null, "raman_active": true, "kinetic_energy": "In 51%, F 47%"}, {"frequency_cm-1": 142, "symmetry": "Ag", "relative_intensity": null, "raman_active": true, "kinetic_energy": "Mn 83%"}, {"frequency_cm-1": 148, "symmetry": "Au", "relative_intensity": 28, "raman_active": false, "kinetic_energy": "F 77%"}, {"frequency_cm-1": 159, "symmetry": "Ag", "relative_intensity": null, "raman_active": true, "kinetic_energy": "F 48%, Mn 45%"}, {"frequency_cm-1": 161, "symmetry": "Au", "relative_intensity": 82, "raman_active": false, "kinetic_energy": "F 78%"}, {"frequency_cm-1": 164, "symmetry": "Ag", "relative_intensity": null, "raman_active": true, "kinetic_energy": "F 85%"}, {"frequency_cm-1": 183, "symmetry": "Au", "relative_intensity": 79, "raman_active": false, "kinetic_energy": "F 86%"}, {"frequency_cm-1": 202, "symmetry": "Au", "relative_intensity": 8, "raman_active": false, "kinetic_energy": "F 85%"}, {"frequency_cm-1": 212, "symmetry": "Ag", "relative_intensity": null, "raman_active": true, "kinetic_energy": "F 93%"}, {"frequency_cm-1": 233, "symmetry": "Au", "relative_intensity": 25, "raman_active": false, "kinetic_energy": "F 83%, Mn 16%", "motion": "stretches Mn–F"}, {"frequency_cm-1": 237, "symmetry": "Ag", "relative_intensity": null, "raman_active": true, "kinetic_energy": "F 64%, Mn 33%", "motion": "stretches Mn–F"}, {"frequency_cm-1": 247, "symmetry": "Ag", "relative_intensity": null, "raman_active": true, "kinetic_energy": "F 60%, Mn 38%"}, {"frequency_cm-1": 284, "symmetry": "Au", "relative_intensity": 100, "raman_active": false, "kinetic_energy": "F 63%, Mn 37%", "motion": "stretches Mn–F"}, {"frequency_cm-1": 298, "symmetry": "Au", "relative_intensity": 46, "raman_active": false, "kinetic_energy": "F 77%, Mn 23%", "motion": "stretches Mn–F"}, {"frequency_cm-1": 303, "symmetry": "Ag", "relative_intensity": null, "raman_active": true, "kinetic_energy": "F 85%", "motion": "stretches Mn–F"}, {"frequency_cm-1": 326, "symmetry": "Au", "relative_intensity": 64, "raman_active": false, "kinetic_energy": "F 73%, Mn 27%", "motion": "stretches Mn–F"}, {"frequency_cm-1": 344, "symmetry": "Ag", "relative_intensity": null, "raman_active": true, "kinetic_energy": "F 76%, Mn 24%", "motion": "stretches Mn–F"}, {"frequency_cm-1": 358, "symmetry": "Au", "relative_intensity": 10, "raman_active": false, "kinetic_energy": "F 99%", "motion": "stretches Mn–F"}, {"frequency_cm-1": 365, "symmetry": "Ag", "relative_intensity": null, "raman_active": true, "kinetic_energy": "F 93%", "motion": "stretches Mn–F"}, {"frequency_cm-1": 376, "symmetry": "Ag", "relative_intensity": null, "raman_active": true, "kinetic_energy": "F 93%", "motion": "stretches Mn–F"}]}, "structure": {"cell": {"a": 4.272, "b": 5.878, "c": 6.909, "alpha": 98.72, "beta": 92.99, "gamma": 109.55}, "sites": [["Mn", "2i", 0.1203, 0.2687, 0.4209], ["In", "2i", 0.3852, 0.7628, 0.1047], ["F", "2i", 0.0489, 0.893, 0.3295], ["F", "2i", 0.0711, 0.3636, 0.146], ["F", "2i", 0.3416, 0.6496, 0.554]], "relaxed_in": "r²SCAN+U+rVV10 (U = 1.7 eV on Mn)", "starting_structure": "a calculated one from the Alexandria database"}, "ground_state": {"method": "r²SCAN+U+rVV10", "program": "dft", "energy_above_hull_meV_per_atom": 88, "magnetic_order": "antiferromagnetic"}, "notes_on_the_results": {"notes": ["The second strongest line, at 161 cm⁻¹, is 82% as strong as the strongest, so a small error could make them change places.", "The Born charges, as means over directions and each element's atoms, are 2.59 for Mn, 1.81 for In and −1.47 for F. A line's dipole needn't follow from the mean Born charges, since their principal values run from 1.25 to 2.47 for In and from −2.56 to −0.84 for F.", "The remaining notes are on the crystal's structure and ground state.", "The crystal's relaxation began in space group C2/m with 10 atoms in the primitive cell, and didn't keep that symmetry.", "Another structure of this formula, one from the Materials Project in space group R3m, lies 33 meV per atom below the crystal."]}, "run_times": {"this_property": ["r²SCAN+U+rVV10 finite-difference Γ-point phonons with their ground state (20 atoms, 60 k-points, spin-polarised): 6.3 min on 16 vCPUs (AMD EPYC).", "r²SCAN+U+rVV10 single point with Berry-phase polarisation, 31 runs (20 atoms, 80 k-points, spin-polarised): 14 to 43 s each on 16 vCPUs (AMD EPYC), summing to 15 min.", "HSE06 single point (20 atoms, 18 k-points, spin-polarised): 37 s on 16 vCPUs (AMD EPYC).", "HSE06 DFPT permittivity and Born charges with their ground state (20 atoms, 18 k-points, further k-points of its own for the field's response, spin-polarised): 21 min on 32 vCPUs (Intel Xeon).", "Together these used 17 vCPU-hours."]}}